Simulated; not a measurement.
{"formula": "TlAgPuCl6", "space_group": "P-31c", "property": "electric field gradients and quadrupole couplings", "method": {"name": "r²SCAN+U (U = 1 eV on Pu)", "program": "dft", "known_error": "In our tests on 74 crystals, none a known magnet or with a U, 83 quadrupole couplings lay typically 10% from the measured ones, but small ones can be far off, and in four salts with nearly degenerate d orbitals Fe's Mössbauer splittings were mostly 1.6 to 3 times too large."}, "notes": ["The gradients are for atoms at rest. Vzz is the tensor's principal value of largest size. A coupling is the size of eQVzz/h, for the isotope's tabulated quadrupole moment Q (Stone, IAEA, INDC(NDS)-0833, 2021).", "Spin–orbit coupling is left out, which can move the gradients at and beside Tl and Pu. In our tests it moved some heavy elements' by next to nothing, and Bi's in Bi₂Se₃ by over half.", "We haven't compared a gradient at Tl with measurement, so the known error doesn't cover it.", "The remaining notes are on the crystal's structure and ground state.", "r²SCAN+U can choose the wrong magnetic order, or give one to a crystal that really has none."], "caution": "The crystal's structure or ground state is in some doubt; see the notes after the results.", "structure": {"cell": {"a": 6.911, "c": 14.001}, "sites": [["Tl", "2b", 0, 0, 0], ["Ag", "2c", "1/3", "2/3", 0.25], ["Pu", "2d", "2/3", "1/3", 0.25], ["Cl", "12i", 0.0146, 0.3669, 0.642]], "relaxed_in": "r²SCAN+U (U = 1 eV on Pu)", "starting_structure": "a calculated one from the Alexandria database"}, "values": {"sites": {"Tl": {"Vzz_1e21_V_per_m2": -3.26, "asymmetry": 0.25}, "Ag": {"Vzz_1e21_V_per_m2": 1.16, "asymmetry": 0.14}, "Pu": {"Vzz_1e21_V_per_m2": null}, "Cl": {"Vzz_1e21_V_per_m2": -5.8, "asymmetry": 0.79, "isotope": "35Cl", "quadrupole_coupling_size_MHz": 11.5, "highest_NQR_line_MHz": 6.3}}}, "ground_state": {"method": "r²SCAN+U", "program": "dft", "energy_above_hull_meV_per_atom": 20, "magnetic_order": "antiferromagnetic", "kind_of_order_is_decided_in_this_method": false}, "notes_on_the_results": {"notes": ["In 10²¹ V/m², Vzz comes out as −21.1 (asymmetry 0.26) at Pu. That isn't given as a value, since the f shell may be partly filled, and this calculation can't be relied on for which of its orbitals are filled.", "By Löwdin's projections, Cl's p orbital along the axis of Vzz holds 1.86 electrons, and the two across it 1.77 each on average. These counts move charge from anions to cations, so they compare only between sites with like neighbours, and to about 0.03 electron. In our tests an imbalance of under 0.2 electron followed the gradient poorly.", "The gradients are those of the magnetic state, whose order, uneven filling of the orbitals or slight distortion can give a site a gradient or an asymmetry that the structure's symmetry forbids. Where it makes a site's atoms differ, the largest is given. Vzz runs from −5.80 to −5.44 at Cl. An NQR line leaves out the hyperfine field of that order, which would split it.", "The remaining notes are on the crystal's structure and ground state.", "The ground state's moments on plutonium are the spins alone, without the orbital moments that spin–orbit coupling brings. The real moments on plutonium, and their order, may be quite different, or they may vanish.", "The magnetic order is undecided, since the lowest states are too close to rank with confidence.", "An order of the f orbitals strains the crystal by up to 1.4% and shifts atoms by up to 0.04 Å, which is averaged out in the structure that is given.", "The electrons with a U may settle in several states, and this is the lowest that a search found in this cell. An order of f orbitals can distort a crystal far more here than it really does."]}, "run_times": {"this_property": ["r²SCAN+U single point with electric field gradients (18 atoms, 75 k-points, spin-polarised): 2.0 min on 16 vCPUs (Intel Xeon).", "r²SCAN+U single point (18 atoms, 75 k-points, spin-polarised): 2.2 min on 16 vCPUs (Intel Xeon).", "Together these used 68 vCPU-minutes."]}}